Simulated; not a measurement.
{"material": "amorphous Ta₀.₆Ti₀.₄O₂.₃ on InGaAs₂", "family": "amorphous insulators on silicon, germanium and other cubic channels", "design": {"channel": "InGaAs2", "host": "Ta", "guest": "Ti", "share": 0.4, "nitrogen": 0}, "what": "one periodic stack of amorphous Ta₀.₆Ti₀.₄O₂.₃ and InGaAs₂(001), with two interfaces", "formula": "Ga24In24Ta24Ti16As40O104", "method": "A stack is periodic, with two abrupt interfaces on InGaAs₂(001), and has no native oxide, interlayer, hydrogen or fixed charge. Both of the channel's faces end in Ga and In. The insulator has just enough extra anions to take the electrons of the faces' cut bonds. The channel is an unstrained, ordered cell of eight atoms, and not a random alloy. The insulator was melted and quenched between the faces by the learned potential PET-MAD, with every mass set to 25 u, under restraints that keep the channel whole, its back bonds free of anions, the anions apart and the film unpolarised. Then r²SCAN relaxed it for up to about eight steps at one k-point, with the channel's inner planes held, and lined up the two sides by the potentials at their atoms. The insulator's edges are medians over 6 cells of the glass alone, which PET-MAD quenched and r²SCAN relaxed. They are from PBE0 with 1/ε∞ of exact exchange, in one snapshot of PET-MAD's zero-point and 300 K vibrations. The channel's edges are HSE06's at r²SCAN's lattice, with the valence edge raised as spin–orbit coupling raises r²SCAN's. The code is our DFT code, but for the channel's lattice and spin–orbit shift and the glass's ε∞, which are VASP's.", "check_against_measurements": {"summary": "This method failed its check, against internal photoemission from one group on 12 channels and photoemission from seven groups on silicon. Between channels, a change in the insulator's conduction edge over the channel's valence edge was 0.68 eV off (root mean square), where 0.5 was allowed and predicting no change gives 0.70. A change of insulator was 0.69 eV off for electrons, against 0.64, and 0.87 for holes, against 0.92. Without silica, both were about twice as far off as predicting no change. Against internal photoemission, the conduction edges of insulators other than silica lay 0.5 eV too low on silicon, on average, and 0.5 eV too high on germanium. Barriers for holes were 0.7 eV too high on average, and Al₂O₃'s and HfO₂'s on silicon 0.9 to 2.3 eV too high. Nine of the alloy channels weren't compared, SiGe among them. The channel's gap, which the barrier for electrons subtracts, is unchecked, as are the density, the permittivity and the bonds.", "properties": {}}, "caveats": ["The potential feels no long-range field, and it sets where the ions near the interface end up, and so the interface's dipole. Melting eight pairs again in r²SCAN moved their mean barriers by up to 0.7 eV, and the standard errors leave that out.", "A stack has a gap if r²SCAN gives it over 0.3 eV at its one k-point. The others are averaged in, and the mean is unsound if they are the majority.", "By our own rule, a cell is partly crystallised if its cations' strongest Bragg peak is over half a perfect crystal's. Glassy ones have 0.15 to 0.4 of it, and some lie between.", "The hybrid's gaps of these glasses can miss those of real films by about 2 eV either way. Silica's is 9.9 eV against a measured 8.9 (Afanas'ev and Stesmans, 2000)."], "this_stack": {"electron_barrier_ev": 1.628, "hole_barrier_ev": 3.154, "r2scan_gap_at_one_k_point_ev": 1.24}, "mean_of_all_stacks": {"electron_barrier_ev": 1.822, "hole_barrier_ev": 2.96, "percent_with_a_gap": 100.0}, "partly_crystallised": false, "strongest_bragg_peak_of_the_cations": 0.235, "mean_atom_of_the_channel_faces": {"bonds_to_insulator_anions": 2.5, "bonds_to_insulator_cations": 0.312, "bonds_along_the_face": 0.0, "share_with_under_four_bonds": 0.062}, "largest_force_left_ev_angstrom": 0.31, "quench_ps": 13.8, "structure_from_learned_potential": {"lattice_angstrom": [[11.782, 0.0, 0.0], [0.0, 11.782, 0.0], [0.0, 0.0, 31.203]], "sites_fractional": [["Ga", 0.0175, 0.0378, 0.4807], ["In", 0.2455, 0.2681, 0.4821], ["Ga", 0.0038, 0.5405, 0.4802], ["In", 0.2522, 0.7648, 0.4549], ["Ga", 0.4897, 0.0062, 0.4509], ["In", 0.805, 0.2776, 0.4789], ["Ga", 0.5064, 0.4756, 0.464], ["In", 0.7216, 0.7337, 0.4746], ["As", 0.1025, 0.3808, 0.4326], ["As", 0.3729, 0.1505, 0.419], ["As", 0.0984, 0.8906, 0.4226], ["As", 0.3896, 0.6173, 0.4226], ["As", 0.6314, 0.3536, 0.4235], ["As", 0.8939, 0.1305, 0.4271], ["As", 0.61, 0.862, 0.4195], ["As", 0.8788, 0.6342, 0.4269], ["Ga", 0.0045, 0.2549, 0.3783], ["In", 0.2492, 0.0044, 0.3771], ["Ga", 0.9972, 0.7512, 0.3776], ["In", 0.2416, 0.4933, 0.3798], ["Ga", 0.5042, 0.2537, 0.3747], ["In", 0.7525, 0.9992, 0.3791], ["Ga", 0.496, 0.7433, 0.3739], ["In", 0.7505, 0.4985, 0.3792], ["As", 0.1151, 0.125, 0.3304], ["As", 0.385, 0.375, 0.3304], ["As", 0.1151, 0.625, 0.3304], ["As", 0.385, 0.875, 0.3304], ["As", 0.6151, 0.125, 0.3304], ["As", 0.885, 0.375, 0.3304], ["As", 0.6151, 0.625, 0.3304], ["As", 0.885, 0.875, 0.3304], ["Ga", 0.0, 0.0, 0.2832], ["In", 0.25, 0.25, 0.2832], ["Ga", 0.0, 0.5, 0.2832], ["In", 0.25, 0.75, 0.2832], ["Ga", 0.5, 0.0, 0.2832], ["In", 0.75, 0.25, 0.2832], ["Ga", 0.5, 0.5, 0.2832], ["In", 0.75, 0.75, 0.2832], ["As", 0.1151, 0.375, 0.236], ["As", 0.385, 0.125, 0.236], ["As", 0.1151, 0.875, 0.236], ["As", 0.385, 0.625, 0.236], ["As", 0.6151, 0.375, 0.236], ["As", 0.885, 0.125, 0.236], ["As", 0.6151, 0.875, 0.236], ["As", 0.885, 0.625, 0.236], ["Ga", 0.0, 0.25, 0.1888], ["In", 0.25, 0.0, 0.1888], ["Ga", 0.0, 0.75, 0.1888], ["In", 0.25, 0.5, 0.1888], ["Ga", 0.5, 0.25, 0.1888], ["In", 0.75, 0.0, 0.1888], ["Ga", 0.5, 0.75, 0.1888], ["In", 0.75, 0.5, 0.1888], ["As", 0.1151, 0.125, 0.1416], ["As", 0.385, 0.375, 0.1416], ["As", 0.1151, 0.625, 0.1416], ["As", 0.385, 0.875, 0.1416], ["As", 0.6151, 0.125, 0.1416], ["As", 0.885, 0.375, 0.1416], ["As", 0.6151, 0.625, 0.1416], ["As", 0.885, 0.875, 0.1416], ["Ga", 0.9972, 0.0023, 0.0944], ["In", 0.244, 0.257, 0.0906], ["Ga", 0.0009, 0.5, 0.0935], ["In", 0.2519, 0.7476, 0.0936], ["Ga", 0.4958, 0.0043, 0.0961], ["In", 0.756, 0.2461, 0.0951], ["Ga", 0.4986, 0.5017, 0.0955], ["In", 0.7501, 0.7508, 0.0912], ["As", 0.1182, 0.396, 0.0422], ["As", 0.3792, 0.1179, 0.0477], ["As", 0.1228, 0.887, 0.0478], ["As", 0.3775, 0.6115, 0.0455], ["As", 0.6233, 0.3809, 0.0518], ["As", 0.8891, 0.1271, 0.0453], ["As", 0.606, 0.8827, 0.0476], ["As", 0.8861, 0.6185, 0.0415], ["Ga", 0.0095, 0.2574, 0.9993], ["In", 0.2464, 0.0029, 0.9902], ["Ga", 0.0452, 0.7268, 0.0097], ["In", 0.2501, 0.5177, 0.9812], ["Ga", 0.5148, 0.241, 0.0114], ["In", 0.7265, 0.0274, 0.0029], ["Ga", 0.4698, 0.7645, 0.0068], ["In", 0.7636, 0.4654, 0.9952], ["O", 0.55, 0.9715, 0.6532], ["Ti", 0.8879, 0.1765, 0.5639], ["Ti", 0.1237, 0.6992, 0.5383], ["Ta", 0.2056, 0.2214, 0.934], ["O", 0.2459, 0.6173, 0.7986], ["O", 0.941, 0.6812, 0.8298], ["O", 0.1432, 0.6769, 0.9689], ["O", 0.3966, 0.6787, 0.6369], ["Ta", 0.0624, 0.9186, 0.6869], ["Ta", 0.2955, 0.7317, 0.676], ["O", 0.8013, 0.4394, 0.5027], ["O", 0.6011, 0.5742, 0.4941], ["O", 0.5488, 0.7168, 0.9605], ["O", 0.3589, 0.9591, 0.5753], ["O", 0.9528, 0.8939, 0.8837], ["Ta", 0.6502, 0.2885, 0.6071], ["O", 0.0382, 0.2845, 0.9376], ["O", 0.9979, 0.5795, 0.54], ["O", 0.3781, 0.8527, 0.8938], ["O", 0.8905, 0.2886, 0.7015], ["O", 0.8021, 0.5223, 0.5908], ["O", 0.0755, 0.5236, 0.8421], ["O", 0.2114, 0.8617, 0.6627], ["O", 0.9802, 0.7897, 0.6949], ["O", 0.3585, 0.1441, 0.5225], ["O", 0.3677, 0.9246, 0.4773], ["Ta", 0.6451, 0.6719, 0.9173], ["O", 0.1335, 0.1524, 0.9863], ["O", 0.4779, 0.272, 0.8743], ["Ta", 0.0981, 0.1641, 0.8408], ["O", 0.5809, 0.4102, 0.6327], ["O", 0.7931, 0.9658, 0.947], ["Ta", 0.5796, 0.2292, 0.9216], ["O", 0.2107, 0.6142, 0.5717], ["Ti", 0.2324, 0.0012, 0.7784], ["O", 0.7586, 0.9972, 0.6719], ["Ta", 0.3783, 0.2275, 0.8314], ["O", 0.9195, 0.4279, 0.7843], ["O", 0.9698, 0.0484, 0.6985], ["O", 0.8571, 0.1534, 0.8894], ["O", 0.5789, 0.6258, 0.8658], ["O", 0.702, 0.1959, 0.6524], ["O", 0.9591, 0.2486, 0.5244], ["O", 0.7621, 0.8954, 0.5041], ["O", 0.5975, 0.3645, 0.5481], ["O", 0.6967, 0.5409, 0.9423], ["Ta", 0.4684, 0.0362, 0.6079], ["Ti", 0.0977, 0.9294, 0.8842], ["O", 0.9643, 0.1102, 0.8093], ["O", 0.402, 0.0672, 0.8435], ["O", 0.255, 0.2956, 0.7007], ["Ti", 0.6044, 0.6051, 0.8077], ["O", 0.008, 0.2875, 0.8576], ["O", 0.7213, 0.1324, 0.7358], ["O", 0.45, 0.6743, 0.7977], ["O", 0.9746, 0.6284, 0.6359], ["Ta", 0.7009, 0.5161, 0.5405], ["O", 0.1329, 0.9345, 0.7414], ["Ta", 0.8567, 0.1486, 0.6756], ["O", 0.1629, 0.8995, 0.9368], ["O", 0.1791, 0.6221, 0.6854], ["O", 0.1969, 0.4319, 0.6331], ["O", 0.622, 0.1537, 0.9787], ["Ti", 0.5177, 0.5632, 0.6234], ["Ti", 0.0053, 0.6322, 0.7065], ["O", 0.6311, 0.7102, 0.7584], ["O", 0.0255, 0.944, 0.6253], ["Ti", 0.7084, 0.8966, 0.6305], ["Ta", 0.6882, 0.0027, 0.5346], ["Ta", 0.3694, 0.5208, 0.7837], ["Ta", 0.9005, 0.5245, 0.8327], ["O", 0.6067, 0.6111, 0.5843], ["O", 0.4931, 0.3158, 0.9597], ["O", 0.3395, 0.8923, 0.785], ["Ta", 0.2649, 0.4579, 0.5782], ["O", 0.5315, 0.4827, 0.7877], ["O", 0.5696, 0.0728, 0.9005], ["O", 0.5173, 0.1698, 0.7064], ["O", 0.9307, 0.1671, 0.6243], ["O", 0.8652, 0.3332, 0.9714], ["O", 0.842, 0.576, 0.7121], ["Ta", 0.1063, 0.6656, 0.8233], ["O", 0.3269, 0.4988, 0.7261], ["O", 0.7965, 0.0085, 0.5874], ["O", 0.2225, 0.1652, 0.7971], ["O", 0.4174, 0.3639, 0.493], ["O", 0.7654, 0.9762, 0.844], ["O", 0.695, 0.782, 0.669], ["Ta", 0.4783, 0.8225, 0.7707], ["Ta", 0.2689, 0.7647, 0.9287], ["Ta", 0.7906, 0.8913, 0.8965], ["O", 0.8227, 0.8013, 0.6024], ["O", 0.3426, 0.8299, 0.9788], ["O", 0.7228, 0.2212, 0.814], ["Ti", 0.9357, 0.9163, 0.5815], ["O", 0.5879, 0.5874, 0.6804], ["O", 0.1605, 0.7632, 0.87], ["Ti", 0.3616, 0.1741, 0.6984], ["O", 0.1662, 0.0807, 0.4944], ["O", 0.145, 0.9818, 0.8293], ["O", 0.6236, 0.8532, 0.8966], ["O", 0.7137, 0.302, 0.9102], ["Ti", 0.4551, 0.2745, 0.5402], ["O", 0.5668, 0.0454, 0.4997], ["O", 0.3925, 0.7624, 0.7201], ["O", 0.2376, 0.2425, 0.8712], ["O", 0.7928, 0.2994, 0.5841], ["O", 0.052, 0.6603, 0.7591], ["O", 0.3679, 0.1168, 0.6421], ["O", 0.3085, 0.0659, 0.7286], ["O", 0.9691, 0.0207, 0.5373], ["O", 0.5427, 0.888, 0.8211], ["O", 0.4106, 0.5147, 0.5825], ["O", 0.5979, 0.9297, 0.5797], ["Ti", 0.6168, 0.0464, 0.7049], ["O", 0.3297, 0.3885, 0.8107], ["Ti", 0.8259, 0.1149, 0.8346], ["O", 0.259, 0.3585, 0.9529], ["Ta", 0.2836, 0.9892, 0.5212], ["O", 0.134, 0.6441, 0.4833], ["O", 0.5598, 0.9357, 0.7373], ["O", 0.9986, 0.7827, 0.5588], ["Ta", 0.8927, 0.3036, 0.9091], ["O", 0.317, 0.111, 0.9421], ["O", 0.4908, 0.2339, 0.7866], ["O", 0.0974, 0.0905, 0.8958], ["O", 0.3627, 0.3121, 0.5804], ["O", 0.7795, 0.6597, 0.5306], ["Ta", 0.4933, 0.9501, 0.8732], ["Ta", 0.1966, 0.4427, 0.6929], ["O", 0.7598, 0.1476, 0.5245], ["Ti", 0.6926, 0.6633, 0.7057], ["O", 0.8749, 0.4532, 0.8854], ["Ta", 0.8978, 0.6489, 0.5861], ["O", 0.7961, 0.7319, 0.9083], ["O", 0.3195, 0.618, 0.9294], ["O", 0.7107, 0.3744, 0.743], ["O", 0.046, 0.4617, 0.7091], ["Ti", 0.6417, 0.2471, 0.7667], ["O", 0.2029, 0.8447, 0.524], ["O", 0.752, 0.559, 0.8145], ["Ti", 0.8543, 0.4176, 0.7321], ["O", 0.5489, 0.1639, 0.5821], ["O", 0.2019, 0.3927, 0.53]]}, "structure_after_r2scan": {"lattice_angstrom": [[11.782, 0.0, 0.0], [0.0, 11.782, 0.0], [0.0, 0.0, 31.203]], "sites_fractional": [["Ga", 0.0279, 0.029, 0.4819], ["In", 0.2536, 0.2623, 0.4836], ["Ga", 0.0166, 0.5364, 0.4814], ["In", 0.2638, 0.7672, 0.4599], ["Ga", 0.4936, 0.0032, 0.4537], ["In", 0.806, 0.2699, 0.4798], ["Ga", 0.5116, 0.475, 0.4658], ["In", 0.728, 0.7292, 0.4768], ["As", 0.1094, 0.3779, 0.4338], ["As", 0.3766, 0.1472, 0.4209], ["As", 0.1062, 0.8856, 0.4251], ["As", 0.3944, 0.6179, 0.4247], ["As", 0.6342, 0.3518, 0.4244], ["As", 0.9004, 0.1261, 0.4285], ["As", 0.614, 0.8599, 0.4213], ["As", 0.8861, 0.6324, 0.4287], ["Ga", 0.0053, 0.2548, 0.3791], ["In", 0.25, 0.0049, 0.3776], ["Ga", 0.9987, 0.7514, 0.3783], ["In", 0.2444, 0.4956, 0.3806], ["Ga", 0.5047, 0.2538, 0.3754], ["In", 0.7538, 1.0, 0.3801], ["Ga", 0.4978, 0.7445, 0.3747], ["In", 0.753, 0.4996, 0.3801], ["As", 0.1151, 0.125, 0.3304], ["As", 0.385, 0.375, 0.3304], ["As", 0.1151, 0.625, 0.3304], ["As", 0.385, 0.875, 0.3304], ["As", 0.6151, 0.125, 0.3304], ["As", 0.885, 0.375, 0.3304], ["As", 0.6151, 0.625, 0.3304], ["As", 0.885, 0.875, 0.3304], ["Ga", 0.0, 0.0, 0.2832], ["In", 0.25, 0.25, 0.2832], ["Ga", 0.0, 0.5, 0.2832], ["In", 0.25, 0.75, 0.2832], ["Ga", 0.5, 0.0, 0.2832], ["In", 0.75, 0.25, 0.2832], ["Ga", 0.5, 0.5, 0.2832], ["In", 0.75, 0.75, 0.2832], ["As", 0.1151, 0.375, 0.236], ["As", 0.385, 0.125, 0.236], ["As", 0.1151, 0.875, 0.236], ["As", 0.385, 0.625, 0.236], ["As", 0.6151, 0.375, 0.236], ["As", 0.885, 0.125, 0.236], ["As", 0.6151, 0.875, 0.236], ["As", 0.885, 0.625, 0.236], ["Ga", 0.0, 0.25, 0.1888], ["In", 0.25, 0.0, 0.1888], ["Ga", 0.0, 0.75, 0.1888], ["In", 0.25, 0.5, 0.1888], ["Ga", 0.5, 0.25, 0.1888], ["In", 0.75, 0.0, 0.1888], ["Ga", 0.5, 0.75, 0.1888], ["In", 0.75, 0.5, 0.1888], ["As", 0.1151, 0.125, 0.1416], ["As", 0.385, 0.375, 0.1416], ["As", 0.1151, 0.625, 0.1416], ["As", 0.385, 0.875, 0.1416], ["As", 0.6151, 0.125, 0.1416], ["As", 0.885, 0.375, 0.1416], ["As", 0.6151, 0.625, 0.1416], ["As", 0.885, 0.875, 0.1416], ["Ga", 0.9968, 0.001, 0.0947], ["In", 0.2446, 0.2557, 0.0907], ["Ga", 0.0007, 0.4997, 0.0933], ["In", 0.2515, 0.7467, 0.0938], ["Ga", 0.4956, 0.0039, 0.0956], ["In", 0.7535, 0.2478, 0.0952], ["Ga", 0.4978, 0.5021, 0.0954], ["In", 0.7494, 0.7502, 0.0913], ["As", 0.1149, 0.3906, 0.0423], ["As", 0.3761, 0.115, 0.0469], ["As", 0.1194, 0.8836, 0.0481], ["As", 0.3734, 0.6075, 0.0458], ["As", 0.6178, 0.3784, 0.0509], ["As", 0.8853, 0.1238, 0.0464], ["As", 0.6025, 0.8786, 0.0469], ["As", 0.8837, 0.6162, 0.0416], ["Ga", 0.0048, 0.2493, 0.9994], ["In", 0.2421, 0.9967, 0.9905], ["Ga", 0.0416, 0.7245, 0.0096], ["In", 0.2434, 0.512, 0.9823], ["Ga", 0.5097, 0.2388, 0.0103], ["In", 0.721, 0.0271, 0.0037], ["Ga", 0.4644, 0.7599, 0.0066], ["In", 0.7643, 0.4596, 0.9964], ["O", 0.5636, 0.9671, 0.6577], ["Ti", 0.9017, 0.1707, 0.5635], ["Ti", 0.1372, 0.6916, 0.5414], ["Ta", 0.1975, 0.2146, 0.9335], ["O", 0.2547, 0.619, 0.8015], ["O", 0.9405, 0.6601, 0.8317], ["O", 0.1394, 0.6702, 0.97], ["O", 0.4076, 0.6648, 0.6396], ["Ta", 0.074, 0.908, 0.6864], ["Ta", 0.3047, 0.7193, 0.6774], ["O", 0.8089, 0.4309, 0.5046], ["O", 0.6077, 0.5701, 0.4974], ["O", 0.5444, 0.7099, 0.9609], ["O", 0.3572, 0.9766, 0.5844], ["O", 0.947, 0.886, 0.8844], ["Ta", 0.667, 0.2799, 0.6075], ["O", 0.0296, 0.2722, 0.9374], ["O", 0.0085, 0.5695, 0.5418], ["O", 0.3726, 0.8493, 0.8939], ["O", 0.9089, 0.2759, 0.6997], ["O", 0.8111, 0.5142, 0.5925], ["O", 0.0843, 0.5095, 0.8387], ["O", 0.2239, 0.8507, 0.6634], ["O", 0.9885, 0.782, 0.6964], ["O", 0.3699, 0.1392, 0.5235], ["O", 0.3783, 0.9205, 0.4836], ["Ta", 0.645, 0.667, 0.9188], ["O", 0.1287, 0.1457, 0.9868], ["O", 0.477, 0.2631, 0.8697], ["Ta", 0.0863, 0.1537, 0.8392], ["O", 0.5962, 0.3978, 0.6349], ["O", 0.7915, 0.9695, 0.9477], ["Ta", 0.5728, 0.2256, 0.9201], ["O", 0.2203, 0.6017, 0.5754], ["Ti", 0.2383, 0.9868, 0.7806], ["O", 0.7764, 0.9792, 0.6729], ["Ta", 0.3637, 0.2245, 0.8306], ["O", 0.9305, 0.4057, 0.7828], ["O", 0.986, 0.0385, 0.6991], ["O", 0.8439, 0.1486, 0.8862], ["O", 0.5936, 0.618, 0.865], ["O", 0.7166, 0.1827, 0.6523], ["O", 0.9702, 0.2412, 0.5236], ["O", 0.7632, 0.8872, 0.5086], ["O", 0.6115, 0.3563, 0.5498], ["O", 0.6956, 0.5371, 0.9444], ["Ta", 0.476, 0.045, 0.6164], ["Ti", 0.0922, 0.9184, 0.8839], ["O", 0.9546, 0.1008, 0.8087], ["O", 0.3969, 0.0625, 0.8418], ["O", 0.2628, 0.2866, 0.7092], ["Ti", 0.6178, 0.5868, 0.8076], ["O", 0.9993, 0.2807, 0.8568], ["O", 0.7542, 0.1194, 0.7347], ["O", 0.4616, 0.6631, 0.7998], ["O", 0.9837, 0.6197, 0.6382], ["Ta", 0.7099, 0.5082, 0.5418], ["O", 0.1466, 0.9213, 0.7415], ["Ta", 0.8707, 0.1352, 0.6751], ["O", 0.1556, 0.8915, 0.9373], ["O", 0.1869, 0.6114, 0.6873], ["O", 0.2163, 0.4169, 0.6365], ["O", 0.6175, 0.1528, 0.9782], ["Ti", 0.5289, 0.5492, 0.6257], ["Ti", 0.0127, 0.6238, 0.7044], ["O", 0.643, 0.6943, 0.7602], ["O", 0.0355, 0.9317, 0.6254], ["Ti", 0.7165, 0.8854, 0.6298], ["Ta", 0.6907, 0.998, 0.5376], ["Ta", 0.3745, 0.5153, 0.7869], ["Ta", 0.9116, 0.502, 0.8323], ["O", 0.6173, 0.6023, 0.5878], ["O", 0.4833, 0.3096, 0.9575], ["O", 0.3458, 0.8777, 0.7873], ["Ta", 0.2766, 0.4456, 0.5805], ["O", 0.5341, 0.4673, 0.79], ["O", 0.5609, 0.0681, 0.9013], ["O", 0.5531, 0.1517, 0.7182], ["O", 0.9449, 0.152, 0.6237], ["O", 0.8595, 0.3239, 0.9719], ["O", 0.8542, 0.5662, 0.7124], ["Ta", 0.1073, 0.6561, 0.8214], ["O", 0.3336, 0.4924, 0.7292], ["O", 0.8033, 0.9948, 0.5897], ["O", 0.2112, 0.1557, 0.7972], ["O", 0.4254, 0.3629, 0.496], ["O", 0.7599, 0.966, 0.844], ["O", 0.699, 0.7703, 0.6696], ["Ta", 0.4863, 0.8089, 0.7725], ["Ta", 0.264, 0.7585, 0.9285], ["Ta", 0.7846, 0.8892, 0.8986], ["O", 0.8326, 0.7894, 0.6038], ["O", 0.3373, 0.8254, 0.9787], ["O", 0.695, 0.1975, 0.811], ["Ti", 0.943, 0.907, 0.5818], ["O", 0.597, 0.5726, 0.6837], ["O", 0.1558, 0.7547, 0.8709], ["Ti", 0.3865, 0.1799, 0.7192], ["O", 0.1734, 0.0732, 0.5004], ["O", 0.1417, 0.9698, 0.829], ["O", 0.619, 0.8504, 0.8985], ["O", 0.7078, 0.2999, 0.9105], ["Ti", 0.4667, 0.2678, 0.5408], ["O", 0.5758, 0.0463, 0.501], ["O", 0.3999, 0.7522, 0.7221], ["O", 0.2293, 0.235, 0.8706], ["O", 0.811, 0.2953, 0.5862], ["O", 0.0567, 0.6525, 0.7599], ["O", 0.4067, 0.1341, 0.6558], ["O", 0.3264, 0.0563, 0.7345], ["O", 0.9743, 0.0123, 0.5382], ["O", 0.5442, 0.8813, 0.8228], ["O", 0.4225, 0.5024, 0.5843], ["O", 0.6024, 0.9253, 0.5831], ["Ti", 0.6434, 0.0214, 0.7079], ["O", 0.3243, 0.3926, 0.8174], ["Ti", 0.8119, 0.1046, 0.832], ["O", 0.2483, 0.3518, 0.953], ["Ta", 0.293, 0.9878, 0.5272], ["O", 0.1458, 0.6407, 0.4862], ["O", 0.5821, 0.914, 0.7407], ["O", 0.0086, 0.7728, 0.5601], ["Ta", 0.8844, 0.2955, 0.9091], ["O", 0.3094, 0.105, 0.942], ["O", 0.438, 0.2343, 0.7751], ["O", 0.09, 0.082, 0.8944], ["O", 0.3759, 0.2999, 0.5822], ["O", 0.7896, 0.6523, 0.533], ["Ta", 0.4872, 0.9458, 0.8729], ["Ta", 0.2063, 0.4296, 0.696], ["O", 0.7682, 0.142, 0.5283], ["Ti", 0.7028, 0.6525, 0.7063], ["O", 0.8762, 0.4471, 0.8874], ["Ta", 0.9079, 0.6385, 0.5867], ["O", 0.7938, 0.733, 0.9149], ["O", 0.3167, 0.6131, 0.9313], ["O", 0.7269, 0.3594, 0.7391], ["O", 0.0528, 0.4519, 0.71], ["Ti", 0.6546, 0.232, 0.7571], ["O", 0.2182, 0.8355, 0.5293], ["O", 0.7616, 0.531, 0.8126], ["Ti", 0.8749, 0.4057, 0.7296], ["O", 0.562, 0.1574, 0.5841], ["O", 0.2088, 0.3779, 0.5339]]}, "definitions": "The barrier for holes is the channel's valence edge less the insulator's, and that for electrons is the insulator's conduction edge less the channel's. By our own rule, the glass's valence edge passes over one filled level for every 20 anions, which in oxides usually puts it 0.2 to 0.7 eV under the highest, and with nitrogen can put it further. Its conduction edge passes over up to as many empty levels that are spread over fewer than ten atoms.", "run_times": ["r²SCAN and HSE06 on the channel's crystal in our DFT code (8 atoms): 279 s on 16 vCPUs (AMD EPYC).", "melt, quench and vibrations of the glass with PET-MAD, 6 runs (99 atoms): 1,526 to 2,087 s each on 4 vCPUs (AMD EPYC).", "r²SCAN relaxation of the glass in our DFT code, 6 runs (99 atoms): 142 to 1,364 s each on 16 vCPUs (AMD EPYC, Intel Xeon).", "levels of the glass in our DFT code, once with HSE06 and twice with dielectric-dependent PBE0, 6 runs (99 atoms): 264 to 452 s each on 16 vCPUs (AMD EPYC, Intel Xeon).", "melt and quench of the insulator on the channel with PET-MAD, 10 runs (232 atoms): 545 to 1,376 s each on 16 vCPUs (AMD EPYC, Intel Xeon).", "r²SCAN relaxation of the stack in our DFT code, 10 runs (232 atoms): 295 to 600 s each on 16 vCPUs (AMD EPYC, Intel Xeon)."]}